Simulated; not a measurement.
{"formula": "Sc2Ni2Be", "space_group": "C2/c", "property": "optical response and colour of a metal", "method": {"name": "r²SCAN", "program": "dft", "known_error": "In our tests on 21 metals, its reflectance near 633 nm missed the measured one by 4 percentage points in the median, but by 19 to 28 in copper, TiN and AuAl₂, and in an earlier test by 38 in VN."}, "notes": ["The spectrum is that of independent particles, without local fields or spin–orbit coupling. The free electrons' damping isn't calculated, but taken as 0.1 eV. The transitions between bands are smeared by 0.1 eV, and their lifetimes, which would smooth peaks and dips, are left out.", "A reflectance is a flat surface's at normal incidence, and the colour is that of its mirror reflection in daylight. They and ε are means over polarisations. The film is free-standing and has that mean ε, and the sunlight is AM1.5G. The sphere is far smaller than the wavelength, and a value for a range is a mean over photon energy.", "The lowest plasmon is taken as the first energy at which ε₁ rises through zero with an ε₂ under 2, or under 5 if that zero is sharp. The strongest peak of energy loss can lie far higher. Over 8 eV ε₁ often grazes zero, so the plasmon can be many eV wide, and another zero could have counted. Its energy hasn't been tested against measurement."], "caution": "The crystal's structure or ground state is in some doubt; see the notes after the results.", "structure": {"cell": {"a": 8.731, "b": 5.013, "c": 6.892, "beta": 103.98}, "sites": [["Sc", "8f", 0.1499, 0.1402, 0.1495], ["Ni", "8f", 0.1278, 0.3681, 0.5016], ["Be", "4e", 0, 0.6397, 0.25]], "relaxed_in": "r²SCAN", "starting_structure": "a calculated one from the Alexandria database"}, "values": {"unscreened_plasma_energy_of_free_electrons_eV": 3.36, "least_unscreened_plasma_energy_over_polarisations_eV": 2.41, "polarisation_of_plasmon_and_onset": "in the direction in which the crystal conducts best", "lowest_plasmon_eV": 14.17, "interband_onset_eV": null, "reflectance_percent": {"450 nm": 53, "550 nm": 53, "633 nm": 55, "650 nm": 57}, "permittivity_at_633_nm": {"ε1": -3.4, "ε2": 16}, "interband_ε2": {"0.5 eV": 80, "0.75 eV": 55, "1 eV": 42, "1.25 eV": 33, "1.5 eV": 24, "2 eV": 16, "3 eV": 13, "5 eV": 6.4}, "plasmonic_quality_−ε1/ε2_at_633_nm": 0.21, "colour_CIELAB": {"L*": 78, "a*": 0, "b*": 1, "C*": 1}, "sunlight_absorbed_by_an_opaque_piece_percent": 38, "daylight_through_a_10_nm_film_percent": 27, "width_of_hyperbolic_range_eV": 0.0, "absorption_of_a_small_sphere_in_water_um2_per_um3": {"400 to 700 nm": 18, "700 to 1350 nm": 4.8}, "mean_interband_ε2_from_800_to_2500_nm": 44}, "ground_state": {"method": "r²SCAN", "program": "dft", "energy_above_hull_meV_per_atom": 13, "magnetic_order": "none"}, "notes_on_the_results": {"notes": ["The free electrons' plasma energy is 3.36 eV (4.2 along c, 3.3 along b and 2.4 perpendicular to the bc plane). The plasmon is given for light polarised in the direction in which the crystal conducts best. With the transitions between bands, the lowest plasmon lies at 14.17 eV, where that polarisation's ε₁ rises through zero and ε₂, with the free electrons' part, is 0.69.", "For light polarised in the direction in which the crystal conducts best, the ε₂ of the transitions between bands is already over 1 at 0.3 eV, the lowest energy that is looked at, so no onset is given. A clear window, in which it stays under 1 just above the plasmon, is looked for only where the plasmon lies under 5 eV.", "At 633 nm, depending on the polarisation, the reflectance runs from 50 to 58%, a contrast of 8 points.", "The absorption of a small sphere of it in water has no strong, clear peak between 0.5 and 5 eV, but rises to 80 μm² per μm³ by 5 eV. The sphere's plasmon needs ε₁ near −3.5 and a small ε₂.", "From 0.41 eV to 1.29 eV, ε₁ is negative for one polarisation and positive for another, and that is the widest of several such stretches. But to count as hyperbolic it has to be larger in size than ε₂ in both, and no such range is 0.05 eV wide. Within that stretch it comes nearest at 0.75 eV, where ε is −54 + 76i along c and 8.6 + 51i perpendicular to the bc plane.", "The remaining notes are on the crystal's structure and ground state.", "Another structure of this formula, one built by analogy with a form of Sc₂Ni₂Zn, in space group Immm, lies 11 meV per atom below the crystal."]}, "run_times": {"this_property": ["r²SCAN single point with independent-particle optics (10 atoms, 400 k-points, 200-point k-mesh for the optics, 148 bands, k·p interpolation between the k-points): 88 s on 4 vCPUs (AMD EPYC)."]}}